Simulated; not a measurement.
{"series": "an impurity on one Al site of amorphous Al₂O₃ (at atom Al181) in a stack of amorphous Al₂O₃ on amorphous InGaZnO₄, by its element", "what_changes": "its element", "about": "These values are gathered from the members' own records, and the series may have further members that aren't given here. A pair of members is compared in the methods that have both. The methods disagree on it if two put it in opposite orders, each by more than any stated margin, and it's otherwise too close to tell if one is within that margin. Signs are counted likewise. A percentage is null where the mean size is within the margin. Agreement between methods doesn't show that they're right.", "quantities": [{"quantity": "the formation energy of charge +1, in eV, with atoms exchanged with their elements and the Fermi level at the valence edge of amorphous InGaZnO₄", "methods_and_checks": ["Plane-wave PAW DFT, with waves that fade out about a cutoff of 510 eV and end at 561, the one k-point (¼, ¼, ¼) and 0.01 eV of Gaussian smearing. The meta-GGA r²SCAN and the screened hybrid HSE06 each relaxed all the atoms, at a fixed lattice. Each cell is a periodic stack of 200 to 350 atoms or so, and a charge's images are corrected for in a model of layered dielectrics. Each charge has the lowest form that a search found near that site with the charge kept at the defect. Where a level lies outside the stack's gap, one of its charges is only metastable, and may lie several eV over a form that gives its carrier to the bands. A layer's band edges are calculated apart, in the same functional on a k-mesh, and lined up by the potential at its inner atoms. They are the bulk material's, and lack a thin layer's confinement, though a monolayer's are those of the lone sheet. A crystal's have r²SCAN's shift from spin–orbit coupling, which nothing else has, and a glass's lie in the tails of its bands. Against 10 measured levels of dangling bonds at Si and SiC under SiO₂, HSE06 was 0.58 eV off on average (28% of the gap). That failed our check, as it did no better between like cases than predicting no change. On Si its +1/0 levels were on average 0.31 eV too low (28%), and its 0/−1 levels 0.13 eV too high (12%). On SiC those of a C adatom over a second-layer C, which may not be the measured centre, were 2.01 eV too high (62%). Against 46 measured levels of main-group defects in bulk crystals, placed in the middle of such stacks' channels, HSE06 gave a value for 43, and was 0.13 eV off on average (7% of the gap). That missed our marks, but beat predicting no change between like cases. Against 24 measured levels of transition metals placed likewise, HSE06 was 0.18 eV off on average (13% of the gap). That passed our check. Against 9 measured levels in insulators, which are less surely assigned, HSE06 gave a value for 7, and was 0.54 eV off on average (8% of the insulator's calculated gap), mostly too low. That missed our marks, but beat predicting no change between like cases. Against 36 measured valence offsets at insulators, HSE06 was 0.73 eV off on average (36% of their size), mostly too low. That missed our marks, but beat predicting no change between like cases. HSE06's isotropic hyperfine couplings were a median of 22% from 9 measured ones. That missed our marks, but beat predicting no change between like cases."], "members": [{"member": "C in place of Al, 0.1 Å into the amorphous Al₂O₃ from interface 2, amorphous InGaZnO₄ over amorphous Al₂O₃ (at Al181, which was bonded to four O)", "note": "In HSE06 these atoms have left their sites in the clean stack, by up to 1.5 Å: in charge +1, Zn46. The energies and levels of such a charge include that rearrangement. In HSE06's charge +1 the atoms that have moved or rebonded reach nearly or right across the cell, so that form may need its own periodic images. ", "HSE06": 2.74, "HISS": 2.53, "r²SCAN": 4.0}, {"member": "Ge in place of Al, 0.5 Å into the amorphous Al₂O₃ from interface 2, amorphous InGaZnO₄ over amorphous Al₂O₃ (at Al181, which was bonded to four O)", "HSE06": 1.28, "HISS": 0.99, "r²SCAN": 2.33}, {"member": "Mg in place of Al, 0.5 Å into the amorphous Al₂O₃ from interface 2, amorphous InGaZnO₄ over amorphous Al₂O₃ (at Al181, which was bonded to four O)", "note": "In HSE06's charge +1 the stack's own anions have bonded to each other (O73–O135), which takes two holes. A level that makes such a bond may be the stack's own, and the search reaches it beside only some defects. In a cell of twice the area, charge 0 relaxed to other bonds, which is part of its change there.", "HSE06": 2.38, "HISS": 2.08}, {"member": "Mo in place of Al, 0.6 Å into the amorphous Al₂O₃ from interface 2, amorphous InGaZnO₄ over amorphous Al₂O₃ (at Al181, which was bonded to four O)", "note": "In HSE06 these atoms have left their sites in the clean stack, by up to 1.8 Å: in charge +3 and +2, Zn46 and O236. The energies and levels of such a charge include that rearrangement. In a cell of twice the area, charge +1 relaxed to other bonds, which is part of its change there.", "HSE06": 2.03, "HISS": 1.42, "r²SCAN": 3.04}, {"member": "Si in place of Al, 0.5 Å into the amorphous Al₂O₃ from interface 2, amorphous InGaZnO₄ over amorphous Al₂O₃ (at Al181, which was bonded to four O)", "HSE06": -2.22, "HISS": -2.7, "r²SCAN": -1.22}, {"member": "Ti in place of Al, 0.5 Å into the amorphous Al₂O₃ from interface 2, amorphous InGaZnO₄ over amorphous Al₂O₃ (at Al181, which was bonded to four O)", "HSE06": -2.94, "HISS": -3.44, "r²SCAN": -1.9}], "agreement": {"margin": 0.05, "all methods": {"on_each_member's_sign": {"agree": 6, "disagree": 0}, "on_each_pair's_order": {"agree": 15, "disagree": 0}}, "HISS against HSE06": {"on_each_member's_sign": {"agree": 6, "disagree": 0}, "on_each_pair's_order": {"agree": 15, "disagree": 0}, "mean_difference": -0.398, "mean_absolute_difference_as_percent_of_the_mean_size": 17.6, "mean_absolute_difference_in_changes_between_members_as_percent_of_their_mean_size": 6.5}, "r²SCAN against HSE06": {"on_each_member's_sign": {"agree": 5, "disagree": 0}, "on_each_pair's_order": {"agree": 10, "disagree": 0}, "mean_difference": 1.07, "mean_absolute_difference_as_percent_of_the_mean_size": 47.8, "mean_absolute_difference_in_changes_between_members_as_percent_of_their_mean_size": 3.6}}}, {"quantity": "the formation energy of charge 0, in eV, with atoms exchanged with their elements", "methods_and_checks": ["Plane-wave PAW DFT, with waves that fade out about a cutoff of 510 eV and end at 561, the one k-point (¼, ¼, ¼) and 0.01 eV of Gaussian smearing. The meta-GGA r²SCAN and the screened hybrid HSE06 each relaxed all the atoms, at a fixed lattice. Each cell is a periodic stack of 200 to 350 atoms or so, and a charge's images are corrected for in a model of layered dielectrics. Each charge has the lowest form that a search found near that site with the charge kept at the defect. Where a level lies outside the stack's gap, one of its charges is only metastable, and may lie several eV over a form that gives its carrier to the bands. A layer's band edges are calculated apart, in the same functional on a k-mesh, and lined up by the potential at its inner atoms. They are the bulk material's, and lack a thin layer's confinement, though a monolayer's are those of the lone sheet. A crystal's have r²SCAN's shift from spin–orbit coupling, which nothing else has, and a glass's lie in the tails of its bands. Against 10 measured levels of dangling bonds at Si and SiC under SiO₂, HSE06 was 0.58 eV off on average (28% of the gap). That failed our check, as it did no better between like cases than predicting no change. On Si its +1/0 levels were on average 0.31 eV too low (28%), and its 0/−1 levels 0.13 eV too high (12%). On SiC those of a C adatom over a second-layer C, which may not be the measured centre, were 2.01 eV too high (62%). Against 46 measured levels of main-group defects in bulk crystals, placed in the middle of such stacks' channels, HSE06 gave a value for 43, and was 0.13 eV off on average (7% of the gap). That missed our marks, but beat predicting no change between like cases. Against 24 measured levels of transition metals placed likewise, HSE06 was 0.18 eV off on average (13% of the gap). That passed our check. Against 9 measured levels in insulators, which are less surely assigned, HSE06 gave a value for 7, and was 0.54 eV off on average (8% of the insulator's calculated gap), mostly too low. That missed our marks, but beat predicting no change between like cases. Against 36 measured valence offsets at insulators, HSE06 was 0.73 eV off on average (36% of their size), mostly too low. That missed our marks, but beat predicting no change between like cases. HSE06's isotropic hyperfine couplings were a median of 22% from 9 measured ones. That missed our marks, but beat predicting no change between like cases."], "members": [{"member": "La in place of Al, 0.7 Å into the amorphous InGaZnO₄ from interface 2, amorphous InGaZnO₄ over amorphous Al₂O₃ (at Al181, which was bonded to four O)", "note": "In HSE06 these atoms have left their sites in the clean stack, by up to 2.7 Å: in charge 0, La271, In28 and Zn46. The energies and levels of such a charge include that rearrangement.", "HSE06": 0.34, "HISS": 0.37, "r²SCAN": 0.22}, {"member": "Mg in place of Al, 0.5 Å into the amorphous Al₂O₃ from interface 2, amorphous InGaZnO₄ over amorphous Al₂O₃ (at Al181, which was bonded to four O)", "note": "In HSE06's charge +1 the stack's own anions have bonded to each other (O73–O135), which takes two holes. A level that makes such a bond may be the stack's own, and the search reaches it beside only some defects. In a cell of twice the area, charge 0 relaxed to other bonds, which is part of its change there.", "HSE06": 3.6, "HISS": 3.89, "r²SCAN": 3.39}, {"member": "Sc in place of Al, 0.5 Å into the amorphous Al₂O₃ from interface 2, amorphous InGaZnO₄ over amorphous Al₂O₃ (at Al181, which was bonded to four O)", "HSE06": -0.41, "HISS": -0.43, "r²SCAN": -0.31}, {"member": "Ti in place of Al, 0.5 Å into the amorphous Al₂O₃ from interface 2, amorphous InGaZnO₄ over amorphous Al₂O₃ (at Al181, which was bonded to four O)", "HSE06": 0.83, "HISS": 0.53}, {"member": "Y in place of Al, 0.5 Å into the amorphous InGaZnO₄ from interface 2, amorphous InGaZnO₄ over amorphous Al₂O₃ (at Al181, which was bonded to four O)", "note": "In HSE06 these atoms have left their sites in the clean stack, by up to 1.9 Å: in charge 0, Y271 and Zn46. The energies and levels of such a charge include that rearrangement. In HSE06's charge 0 the atoms that have moved or rebonded reach nearly or right across the cell, so that form may need its own periodic images. ", "HSE06": 0.27, "HISS": 0.37, "r²SCAN": 0.1}], "agreement": {"margin": 0.05, "all methods": {"on_each_member's_sign": {"agree": 5, "disagree": 0}, "on_each_pair's_order": {"agree": 9, "disagree": 0, "too_close_to_tell": 1}}, "HISS against HSE06": {"on_each_member's_sign": {"agree": 5, "disagree": 0}, "on_each_pair's_order": {"agree": 9, "disagree": 0, "too_close_to_tell": 1}, "mean_difference": 0.02, "mean_absolute_difference_as_percent_of_the_mean_size": 13.6, "mean_absolute_difference_in_changes_between_members_as_percent_of_their_mean_size": 15.2}, "r²SCAN against HSE06": {"on_each_member's_sign": {"agree": 4, "disagree": 0}, "on_each_pair's_order": {"agree": 6, "disagree": 0}, "mean_difference": -0.1, "mean_absolute_difference_as_percent_of_the_mean_size": 13.0, "mean_absolute_difference_in_changes_between_members_as_percent_of_their_mean_size": 8.1}}}, {"quantity": "the level +1/0, in eV over the valence edge of amorphous InGaZnO₄", "methods_and_checks": ["Plane-wave PAW DFT, with waves that fade out about a cutoff of 510 eV and end at 561, the one k-point (¼, ¼, ¼) and 0.01 eV of Gaussian smearing. The meta-GGA r²SCAN and the screened hybrid HSE06 each relaxed all the atoms, at a fixed lattice. Each cell is a periodic stack of 200 to 350 atoms or so, and a charge's images are corrected for in a model of layered dielectrics. Each charge has the lowest form that a search found near that site with the charge kept at the defect. Where a level lies outside the stack's gap, one of its charges is only metastable, and may lie several eV over a form that gives its carrier to the bands. A layer's band edges are calculated apart, in the same functional on a k-mesh, and lined up by the potential at its inner atoms. They are the bulk material's, and lack a thin layer's confinement, though a monolayer's are those of the lone sheet. A crystal's have r²SCAN's shift from spin–orbit coupling, which nothing else has, and a glass's lie in the tails of its bands. Against 10 measured levels of dangling bonds at Si and SiC under SiO₂, HSE06 was 0.58 eV off on average (28% of the gap). That failed our check, as it did no better between like cases than predicting no change. On Si its +1/0 levels were on average 0.31 eV too low (28%), and its 0/−1 levels 0.13 eV too high (12%). On SiC those of a C adatom over a second-layer C, which may not be the measured centre, were 2.01 eV too high (62%). Against 46 measured levels of main-group defects in bulk crystals, placed in the middle of such stacks' channels, HSE06 gave a value for 43, and was 0.13 eV off on average (7% of the gap). That missed our marks, but beat predicting no change between like cases. Against 24 measured levels of transition metals placed likewise, HSE06 was 0.18 eV off on average (13% of the gap). That passed our check. Against 9 measured levels in insulators, which are less surely assigned, HSE06 gave a value for 7, and was 0.54 eV off on average (8% of the insulator's calculated gap), mostly too low. That missed our marks, but beat predicting no change between like cases. Against 36 measured valence offsets at insulators, HSE06 was 0.73 eV off on average (36% of their size), mostly too low. That missed our marks, but beat predicting no change between like cases. HSE06's isotropic hyperfine couplings were a median of 22% from 9 measured ones. That missed our marks, but beat predicting no change between like cases."], "members": [{"member": "Mg in place of Al, 0.5 Å into the amorphous Al₂O₃ from interface 2, amorphous InGaZnO₄ over amorphous Al₂O₃ (at Al181, which was bonded to four O)", "note": "In HSE06 these two charges are never the lowest together. In HSE06's charge +1 the stack's own anions have bonded to each other (O73–O135), which takes two holes. A level that makes such a bond may be the stack's own, and the search reaches it beside only some defects. In a cell of twice the area, charge 0 relaxed to other bonds, which is part of its change there.", "HSE06": 1.23, "HISS": 1.81, "TASK": -0.11}, {"member": "Ti in place of Al, 0.5 Å into the amorphous Al₂O₃ from interface 2, amorphous InGaZnO₄ over amorphous Al₂O₃ (at Al181, which was bonded to four O)", "HSE06": 3.77, "HISS": 3.97, "TASK": 3.37}], "agreement": {"margin": 0.05, "HISS against HSE06": {"on_each_member's_sign": {"agree": 2, "disagree": 0}, "on_each_pair's_order": {"agree": 1, "disagree": 0}, "mean_difference": 0.39, "mean_absolute_difference_as_percent_of_the_mean_size": 15.6, "mean_absolute_difference_in_changes_between_members_as_percent_of_their_mean_size": 15.0}, "TASK against HSE06": {"on_each_member's_sign": {"agree": 1, "disagree": 1}, "on_each_pair's_order": {"agree": 1, "disagree": 0}, "mean_difference": -0.87, "mean_absolute_difference_as_percent_of_the_mean_size": 34.8, "mean_absolute_difference_in_changes_between_members_as_percent_of_their_mean_size": 37.0}}}, {"quantity": "the formation energy of charge +2, in eV, with atoms exchanged with their elements and the Fermi level at the valence edge of amorphous InGaZnO₄", "methods_and_checks": ["Plane-wave PAW DFT, with waves that fade out about a cutoff of 510 eV and end at 561, the one k-point (¼, ¼, ¼) and 0.01 eV of Gaussian smearing. The meta-GGA r²SCAN and the screened hybrid HSE06 each relaxed all the atoms, at a fixed lattice. Each cell is a periodic stack of 200 to 350 atoms or so, and a charge's images are corrected for in a model of layered dielectrics. Each charge has the lowest form that a search found near that site with the charge kept at the defect. Where a level lies outside the stack's gap, one of its charges is only metastable, and may lie several eV over a form that gives its carrier to the bands. A layer's band edges are calculated apart, in the same functional on a k-mesh, and lined up by the potential at its inner atoms. They are the bulk material's, and lack a thin layer's confinement, though a monolayer's are those of the lone sheet. A crystal's have r²SCAN's shift from spin–orbit coupling, which nothing else has, and a glass's lie in the tails of its bands. Against 10 measured levels of dangling bonds at Si and SiC under SiO₂, HSE06 was 0.58 eV off on average (28% of the gap). That failed our check, as it did no better between like cases than predicting no change. On Si its +1/0 levels were on average 0.31 eV too low (28%), and its 0/−1 levels 0.13 eV too high (12%). On SiC those of a C adatom over a second-layer C, which may not be the measured centre, were 2.01 eV too high (62%). Against 46 measured levels of main-group defects in bulk crystals, placed in the middle of such stacks' channels, HSE06 gave a value for 43, and was 0.13 eV off on average (7% of the gap). That missed our marks, but beat predicting no change between like cases. Against 24 measured levels of transition metals placed likewise, HSE06 was 0.18 eV off on average (13% of the gap). That passed our check. Against 9 measured levels in insulators, which are less surely assigned, HSE06 gave a value for 7, and was 0.54 eV off on average (8% of the insulator's calculated gap), mostly too low. That missed our marks, but beat predicting no change between like cases. Against 36 measured valence offsets at insulators, HSE06 was 0.73 eV off on average (36% of their size), mostly too low. That missed our marks, but beat predicting no change between like cases. HSE06's isotropic hyperfine couplings were a median of 22% from 9 measured ones. That missed our marks, but beat predicting no change between like cases."], "members": [{"member": "Mo in place of Al, 0.6 Å into the amorphous Al₂O₃ from interface 2, amorphous InGaZnO₄ over amorphous Al₂O₃ (at Al181, which was bonded to four O)", "note": "In HSE06 these atoms have left their sites in the clean stack, by up to 1.8 Å: in charge +3 and +2, Zn46 and O236. The energies and levels of such a charge include that rearrangement. In a cell of twice the area, charge +1 relaxed to other bonds, which is part of its change there.", "HSE06": -0.6, "HISS": -1.64, "r²SCAN": 1.09}, {"member": "Ta in place of Al, 0.4 Å into the amorphous Al₂O₃ from interface 2, amorphous InGaZnO₄ over amorphous Al₂O₃ (at Al181, which was bonded to four O)", "note": "In HSE06 these atoms have left their sites in the clean stack, by up to 2.3 Å: in charge +2, O93 and O128. The energies and levels of such a charge include that rearrangement. In HSE06's charge +2 the atoms that have moved or rebonded reach nearly or right across the cell, so that form may need its own periodic images. ", "HSE06": -4.82, "HISS": -6.11}]}]}